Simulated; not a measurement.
{"formula": "C8H6F3NO", "space_group": "P-1", "property": "effective masses", "method": {"name": "r²SCAN+rVV10 without spin–orbit coupling or phonons, as the bare bands' conductivity masses, averaged over each edge's carriers at 300 K", "program": "The DFT code and BoltzTraP2 26.3.1", "known_error": "We have no test on crystals of molecules, whose masses depend strongly on the functional, and whose real carriers often hop as small polarons."}, "notes": ["A carrier's mass is the harmonic mean over directions.", "The distance to the next band is the least at one k-point, among the states within 0.1 eV of the edge.", "Values are capped at 50 mₑ. A heavier mass is only rough, and the interpolation's noise can make it far too light.", "Coordinates of k are in the reciprocal axes of the conventional cell.", "The remaining notes are on the crystal's structure and ground state.", "In a crystal of molecules, the gap in r²SCAN+rVV10 was typically 35 to 45% narrower than by G₀W₀ in our tests."], "values": {"electron_mass_mₑ": 2.4, "electron_masses_by_direction_mₑ": {"at 20° from [1−10]": 1.4, "at 25° from [110]": 2.3, "at 11° from [111]": 8.5}, "electron_density_of_states_mass_mₑ": 2.5, "effective_density_of_conduction_states_at_300_K_per_cm3": 1e+20, "conduction_bottom_at": "zone-boundary point k = (0.5, 0, 0)", "distance_to_the_next_conduction_band_eV": 0.01, "hole_mass_mₑ": 2.9, "hole_masses_by_direction_mₑ": {"along a": 0.97, "at 19° from b": "over 50", "at 17° from the normal to the ab plane": "over 50"}, "hole_density_of_states_mass_mₑ": 8.1, "effective_density_of_valence_states_at_300_K_per_cm3": 5.8e+20, "valence_top_at": "zone-boundary point k = (0.5, 0, −0.5)", "distance_to_the_next_valence_band_eV": 0.04}, "structure": {"cell": {"a": 4.924, "b": 7.002, "c": 11.015, "alpha": 101.98, "beta": 99.07, "gamma": 99.03}, "sites": [["C", "2i", 0.0214, 0.2887, 0.1054], ["C", "2i", 0.0528, 0.1303, 0.1753], ["C", "2i", 0.0864, 0.8363, 0.3086], ["C", "2i", 0.0997, 0.6888, 0.3891], ["C", "2i", 0.156, 0.1756, 0.7789], ["C", "2i", 0.172, 0.0284, 0.8452], ["C", "2i", 0.2962, 0.1402, 0.2629], ["C", "2i", 0.3128, -0.0066, 0.3291], ["H", "2i", 0.236, 0.5077, 0.0424], ["H", "2i", 0.3321, 0.2974, 0.7938], ["H", "2i", 0.3606, 0.0362, 0.9131], ["H", "2i", 0.4427, 0.3613, 0.1093], ["H", "2i", 0.4711, 0.2644, 0.2822], ["H", "2i", 0.5019, 0.0012, 0.3965], ["O", "2i", 0.2164, 0.6886, 0.9402], ["N", "2i", 0.2553, 0.4053, 0.096], ["F", "2i", 0.0534, 0.7652, 0.5058], ["F", "2i", 0.0935, 0.4795, 0.6597], ["F", "2i", 0.3527, 0.6367, 0.407]], "relaxed_in": "r²SCAN+rVV10", "starting_structure": "a measured one from the Crystallography Open Database"}, "ground_state": {"method": "r²SCAN+rVV10", "program": "dft", "energy_above_hull_meV_per_atom": 241, "magnetic_order": "none"}, "notes_on_the_results": {"notes": ["The valence band comes within 0.02 eV of its top at the zone-boundary point k = (0.5, 0, 0) too.", "Holes, whose edge lies at the zone-boundary point k = (0.5, 0, −0.5): 0.97 mₑ along a, 180 at 19° from b and 400 at 17° from the normal to the ab plane, with a harmonic mean of 2.88. Their band comes within 0.02 eV of that edge at the zone-boundary point k = (0.5, 0, 0), where the gap counts as direct. Their density-of-states mass, with all bands and valleys, is 8.14 mₑ. At the edge's own wavevector, the next band lies 0.06 eV lower. Among the states within 0.1 eV of the edge, that vertical distance falls to about 0.04 eV.", "The remaining notes are on the crystal's structure and ground state.", "Its volume ends 8% smaller than in the measured structure from which it began. The calculation leaves out thermal and zero-point expansion."]}, "run_times": {"this_property": ["r²SCAN+rVV10 single point with band energies, 5 runs (38 atoms, 30 k-points): from 12 s (bands at 82 k-points) to 26 s (bands at 320 k-points) on 16 vCPUs (AMD EPYC), summing to 1.7 min.", "BoltzTraP2, band interpolation and Boltzmann transport (38 atoms, 6 bands, 597 irreducible k-points): 7 s on 4 vCPUs (AMD EPYC).", "Together these used 27 vCPU-minutes."]}}